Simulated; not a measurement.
{"property": "capture of carriers at a defect's level", "host": "4H-SiC", "formula": "SiC", "space_group": "P6_3mc", "defect": "C on a site of Si next to vanadium (V, which isn't a vacancy) on a site of Si", "symbol": "C_Si–V_Si", "level": "(+1/0)", "lies_on": "the quasi-cubic site of Si and the quasi-cubic site of Si", "series": ["Capture at the levels of C_Si–V_Si in 4H-SiC", "Capture at the (+1/0) level of C_Si in 4H-SiC, alone and with a neighbouring defect", "Capture at the (+1/0) level of V_Si in 4H-SiC, alone and with a neighbouring defect"], "method": "Every value is calculated by DFT, and not measured, in our plane-wave PAW DFT code. Each is under its method's name: the screened hybrid HSE06; DD-r²SCAN, which is r²SCAN with a share of 1/ε∞ = 0.151 of unscreened exact exchange; the middle-range hybrid HISS; or plain r²SCAN, whose gap is too narrow. The cell has 160 sites, on r²SCAN's lattice, with a shifted 2×2×2 k-mesh and smooth cutoffs centred on 390 eV (HSE06, DD-r²SCAN, HISS and r²SCAN). Each charge's start came from a search of many sites, shapes and spins in r²SCAN and HSE06, on an earlier build. HSE06 relaxed those starts. To find two states that a downhill path joins, one charge's structure is then given the other charge and relaxed. Each method relaxed both states at those spins, and followed each along the line through the minima, with closed shells kept unpolarised. Lower electronic states were searched for at both minima's structures, and not at the other points. The points take a looser SCF tolerance than the default, which moved a test's energy by under 0.2 meV. Where the carrier leaves its orbital on the defect, the difference of the two curves is extended as a straight line. Levels have Kumagai and Oba's correction (Phys. Rev. B 89, 195205), and count from that method's own band edges. The ions beyond the cell are added, as a second vibration that a point charge displaces, to the relaxation energies, Huang–Rhys factors, light, barriers and cross-sections. Cross-sections follow Alkauskas, Yan and Van de Walle (Phys. Rev. B 90, 075202), on each method's anharmonic curves. All take HSE06's electron–phonon coupling with the bands within 26 meV of the edge, uncorrected for the cell's charge, and a point charge's Sommerfeld factor at HSE06's harmonic mean mass. That analysis is by our own code. There is no spin–orbit coupling, dispersion term, vibrational entropy or narrowing of the gap by vibrations.", "lab_check": {"result": "This kind missed most of the marks that were set before it was compared with measurements. Only its levels passed. The figures are HSE06's, mostly for Si, Ge and GaN, and no gate oxide or silicon nitride was checked.", "levels": "Passed in HSE06 and DD-r²SCAN, and missed in the other two. 55 of 57 were found, and missed by 0.13 eV on average (10% of the gap), and by up to 0.67. DD-r²SCAN's missed by 0.13, HISS's by 0.18 and r²SCAN's by 0.28. Differences within a host missed by 0.14 eV, which is 90% of their mean size, though those over 0.2 eV had the right sign in 93% of pairs. The only three in oxides (Ga₂O₃ and ZnO) were all about 0.4 eV too shallow (34 to 71% of their depth). HSE06's gaps of GaN and AlN are 8% too narrow, and the other hybrids' 5 to 16% too wide. Oxides' gaps may be further off.", "relaxation_energies": "Missed. 20 were too large by 0.17 eV on average (53% of the measured mean), as an offset and not a factor, and the other hybrids' were larger still. In GaN about 0.07 eV of that comes from how the measured ones are defined. Changes within a host were good to 28%, and those over 0.1 eV had the right sign in 96% of pairs. Ten phonon energies were 37% too low, largely as they leave out the ions beyond the cell.", "light": "Missed. All 16 energies were too low, by 0.45 eV on average (17%; DD-r²SCAN's missed by 12% and HISS's by 11%) and by up to 1.3 in ZnO, though changes over 0.2 eV within a host all had the right sign. Ten widths in GaN were within 11% on average, but their order was unreliable.", "cross_sections": "Missed badly. 30 of 44 got a value. The 16 that release under three times their relaxation energy were off by a median factor of 10, and by up to 10⁵. The other 14 were off by a median factor of about 6,000, and by up to 10¹⁰ or more, nearly all too low, as were all 7 at attractive centres.", "barriers": "Missed. The cross-sections' own had a value for only 11, which missed by 0.02 eV on average, or as much as their size. Of the 16 classical barriers on the curves, 8 were under 0.1 eV, and the rest were 0.12 to 2.3 eV. So a high barrier or a small cross-section here doesn't show that the real capture is slow."}, "known_error": "A random sample, of 69 levels of 25 defects, was repeated in HSE06 in a cell about twice as large, at one k-point. In gaps over 2 eV the levels moved by 0.3% of the gap on average, the relaxation energies by 1.5% of their mean and the barriers by 5% of theirs. In narrower gaps those were 1.3%, 7% and 27%, the last mostly in a few cases. Cross-sections typically moved under twofold, but at worst by over 10⁵ (in Ge). By the later, fuller set of those repeats, about one in nine distances between the minima, and one in seven Huang–Rhys factors, moved by 10% or more. Searching 26 crossings in all coordinates changed their barriers by about 20% of their mean, and lowered 5 by over 0.1 eV. In a small cell, VASP's HSE06 repeated 172 sums of the two relaxation energies to 0.3% of their mean in the wider gaps, and to 0.5% in the narrower. In one more it ended in another electronic state, and was 55% higher. A barrier that rests on an extended curve is rough. Searching 61 defects again, with three times the random moves, found a lower state at 7 of their 183 stable charges (4%).", "definitions": "Q is the mass-weighted distance along the straight line from the higher charge's minimum (x = 0) to the lower's (x = 1). A charge's relaxation energy is its energy at the other's structure above its own minimum. Its phonon energy is from the cell's curvature along Q about that minimum, and its Huang–Rhys factor counts the phonons in its relaxation. A barrier on the curves is the least classical energy at which the two states meet, with the carrier at its band's edge. Tunnelling or a crossing off the line can make a real activation energy far lower, and a repulsive centre's field adds to it. Marcus's is (released − λ)²/4λ, for the mean relaxation energy λ, where the two are within twofold. A capture is inverted if it releases more than the final charge's relaxation energy. Light's energies are vertical ones, between the level and that band's edge. They're given where they lie in the gap and both charges keep the carrier on the defect, and don't show that it glows. A width is at half height, for a Gaussian. It takes one vibration along the line for all those in the cell, and so is narrower than they would give wherever soft and stiff ones both take part. A cross-section is for direct capture by many phonons alone, into one final structure, and is the coefficient over √(3kT/m), with the density-of-states mass. It leaves out capture through excited or hydrogen-like states, other vibrations, Auger capture and light, so a real one can be far larger. The carrier is taken to be in its band, though many oxides trap holes by themselves. A host's atom between the sites, with an empty site beside it, has sometimes just swung aside by about 1 Å, with its bonds whole. A small v is a vacancy.", "band_gap_eV": {"HSE06": 3.14, "DD-r²SCAN": 3.5, "HISS": 3.68, "r²SCAN": 2.61}, "level_above_valence_band_eV": {"HSE06": 0.94, "DD-r²SCAN": 1.09, "HISS": 0.9, "r²SCAN": 0.86}, "distance_between_the_minima_u½Å": {"HSE06": 0.6, "DD-r²SCAN": 0.61, "HISS": 0.63, "r²SCAN": 0.57}, "longest_move_of_an_atom_Å": {"HSE06": 0.06, "DD-r²SCAN": 0.06, "HISS": 0.06, "r²SCAN": 0.05}, "part_of_each_relaxation_energy_from_ions_beyond_the_cell_eV": 0.09, "states": [{"charge": 1, "net_spin_μB": 0, "structure_in_HSE06": "One V lies on a 4-fold site of Si, with 4 C at 1.90 to 1.96 Å. One C lies on a 4-fold site of Si, with 4 C at 1.65 to 1.66 Å. Those two atoms are 3.06 Å apart.", "relaxation_energy_eV": {"HSE06": 0.34, "DD-r²SCAN": 0.34, "HISS": 0.37, "r²SCAN": 0.3}, "phonon_energy_meV": {"HSE06": 77, "DD-r²SCAN": 76, "HISS": 78, "r²SCAN": 75}, "Huang_Rhys_factor": {"HSE06": 4.0, "DD-r²SCAN": 4.0, "HISS": 4.3, "r²SCAN": 3.5}}, {"charge": 0, "net_spin_μB": 1, "structure_in_HSE06": "One V lies on a 4-fold site of Si, with 4 C at 1.96 to 1.99 Å. One C lies on a 4-fold site of Si, with 4 C at 1.62 to 1.67 Å. Those two atoms are 3.07 Å apart.", "relaxation_energy_eV": {"HSE06": 0.34, "DD-r²SCAN": 0.34, "HISS": 0.38, "r²SCAN": 0.3}, "phonon_energy_meV": {"HSE06": 76, "DD-r²SCAN": 76, "HISS": 78, "r²SCAN": 74}, "Huang_Rhys_factor": {"HSE06": 4.1, "DD-r²SCAN": 4.1, "HISS": 4.5, "r²SCAN": 3.6}}], "electron_capture": {"reaction": "C_Si–V_Si(+1) + e⁻ → C_Si–V_Si(0)", "centre": "attractive", "energy_released_eV": {"HSE06": 2.2, "DD-r²SCAN": 2.42, "HISS": 2.78, "r²SCAN": 1.75}, "barrier_on_the_curves_eV": {"HSE06": "over 2.5", "DD-r²SCAN": "over 2.5", "HISS": "over 2.5"}, "Marcus's_barrier_eV": {"HSE06": "over 2.5", "DD-r²SCAN": "over 2.5", "HISS": "over 2.5", "r²SCAN": 1.75}, "emitted_light_eV": {"HSE06": 1.86, "DD-r²SCAN": 2.07, "HISS": 2.41, "r²SCAN": 1.45}, "its_width_at_0_K_eV": {"HSE06": 0.41, "DD-r²SCAN": 0.41, "HISS": 0.43, "r²SCAN": 0.38}, "absorbed_light_that_frees_the_carrier_eV": {"HSE06": 2.53, "DD-r²SCAN": 2.75, "HISS": 3.15, "r²SCAN": 2.05}, "doubts_on_the_cross_section": "In HSE06 the capture releases over three times its relaxation energy, where one vibration gives far too little, and other routes usually take over. An attractive centre often captures much faster through its hydrogen-like states.", "direct_multiphonon_cross_section_at_300_K_cm²": {"HSE06": 1.6e-24, "DD-r²SCAN": "under 1e-24", "HISS": "under 1e-24", "r²SCAN": 7.3e-22}, "in_HSE06": {"coupling_eV_per_u½Å": 0.034, "coupling_taken_at": "C_Si–V_Si(0)", "Sommerfeld_factor_at_300_K": 9.5, "coefficient_at_300_K_cm³_per_s": 3.2e-17, "cross_section_cm²": {"150 K": 1.9e-24, "450 K": 3.5e-24}, "its_activation_energy_near_300_K_eV": 0.02}}, "hole_capture": {"reaction": "C_Si–V_Si(0) + h⁺ → C_Si–V_Si(+1)", "centre": "neutral", "energy_released_eV": {"HSE06": 0.94, "DD-r²SCAN": 1.09, "HISS": 0.9, "r²SCAN": 0.86}, "Marcus's_barrier_eV": {"HSE06": 0.27, "DD-r²SCAN": 0.41, "HISS": 0.18, "r²SCAN": 0.26}, "emitted_light_eV": {"HSE06": 0.61, "DD-r²SCAN": 0.75, "HISS": 0.53, "r²SCAN": 0.56}, "its_width_at_0_K_eV": {"HSE06": 0.4, "DD-r²SCAN": 0.4, "HISS": 0.42, "r²SCAN": 0.38}, "absorbed_light_that_frees_the_carrier_eV": {"HSE06": 1.29, "DD-r²SCAN": 1.43, "HISS": 1.28, "r²SCAN": 1.16}, "doubts_on_the_cross_section": "With the coupling at C_Si–V_Si(0) instead, HSE06 gives 3.7e-17 cm².", "direct_multiphonon_cross_section_at_300_K_cm²": {"HSE06": 2.2e-18, "DD-r²SCAN": 4.4e-19, "HISS": 6e-18, "r²SCAN": 2.6e-18}, "its_range_among_the_hybrids_in_decades": 1.1, "in_HSE06": {"coupling_eV_per_u½Å": 0.0068, "coupling_taken_at": "C_Si–V_Si(+1)", "Sommerfeld_factor_at_300_K": 1.0, "coefficient_at_300_K_cm³_per_s": 2e-11, "cross_section_cm²": {"150 K": 2.7e-18, "450 K": 2.5e-18}, "its_activation_energy_near_300_K_eV": 0.0}}, "agreement_between_methods": {"the_level_lies": {"in the gap's lower half": "HSE06, DD-r²SCAN, HISS and r²SCAN"}, "the_lower_barrier_on_the_curves_is": {"the hole's": "HSE06, DD-r²SCAN, HISS and r²SCAN"}, "the_electron's_capture_is": {"inverted": "HSE06, DD-r²SCAN, HISS and r²SCAN"}, "the_hole's_capture_is": {"inverted": "HSE06, DD-r²SCAN, HISS and r²SCAN"}, "range_of_λ_among_the_hybrids_as_percent_of_its_mean": 10}, "atoms_in_HSE06": {"orbital_that_takes_the_carrier": "By Löwdin's projections at x = 0.5 and one k-point, which can make like atoms differ, it has 81% on V1 (mostly d), and 1% on the half of the atoms that is furthest from the defect.", "bonds_and_near_distances_that_change_most_Å_from_+1_to_0": ["C7–V1 1.917 → 1.980", "C6–V1 1.898 → 1.960", "Si1–C6 1.916 → 1.868", "C8–V1 1.932 → 1.978", "Si2–C7 1.914 → 1.872", "C8–Si3 1.904 → 1.869"], "columns": "atom | place at x = 0, in Å from the defect's middle | move to x = 1, in Å | moments at x = 0 and 1, in μB | Bader charges likewise", "nearest_atoms": ["V1 | 1.53 0.00 -0.03 | 0.00 0.01 -0.01 | 0.00 0.95 | 1.73 1.66", "C1 | -1.53 0.00 0.03 | -0.01 0.01 -0.01 | 0.00 0.01 | 0.10 0.09", "C2 | -0.20 0.78 -0.53 | -0.04 0.01 -0.01 | 0.00 -0.01 | -1.71 -1.79", "C3 | -2.87 0.79 -0.53 | -0.01 0.00 0.00 | 0.00 0.00 | -2.07 -2.10", "C4 | -1.51 0.00 1.69 | 0.00 0.00 0.00 | 0.00 0.00 | -2.10 -2.11", "C5 | -1.51 -1.57 -0.53 | 0.00 0.00 0.00 | 0.00 0.00 | -2.08 -2.10", "C6 | 1.59 -1.80 -0.60 | 0.00 -0.04 -0.04 | 0.00 0.00 | -2.41 -2.57", "C7 | 1.59 0.00 1.88 | 0.00 0.02 0.05 | 0.00 0.00 | -2.42 -2.57", "C8 | 3.14 0.91 -0.61 | 0.05 0.02 -0.01 | 0.00 -0.01 | -2.45 -2.58", "Si1 | 1.59 -1.78 -2.52 | 0.00 -0.01 0.01 | 0.00 0.01 | 2.85 2.86", "Si2 | 1.58 1.80 2.53 | 0.00 -0.01 0.01 | 0.00 0.01 | 2.85 2.85", "Si3 | 4.68 -0.01 0.03 | 0.00 0.01 -0.01 | 0.00 0.01 | 2.86 2.86"]}, "curves_in_HSE06": {"columns": "x | Q in u½Å | the cell's energy in eV above its own minimum, of C_Si–V_Si(+1) | of C_Si–V_Si(0). Brackets mark a point that the curve leaves out, as one charge's electrons are changing their state there or before it, and a dash one that wasn't obtained.", "points": ["-3.06 | -1.84 | 2.612 | 4.388", "-2.27 | -1.37 | 1.410 | 2.826", "-1.51 | -0.91 | 0.609 | 1.644", "-0.75 | -0.45 | 0.144 | 0.784", "0.00 | 0.00 | 0.000 | 0.255", "0.25 | 0.15 | 0.016 | 0.143", "0.50 | 0.30 | 0.063 | 0.063", "0.75 | 0.45 | 0.140 | 0.016", "1.00 | 0.60 | 0.247 | 0.000", "1.74 | 1.05 | 0.739 | 0.138", "2.56 | 1.54 | 1.556 | 0.596", "3.39 | 2.04 | 2.692 | 1.396", "4.28 | 2.58 | 4.206 | 2.596"]}, "host_crystal": {"primitive_cell_Å": ["3.0779 0.0000 0.0000", "-1.5390 2.6655 0.0000", "0.0000 0.0000 10.0772"], "supercell_matrix": [[0, 4, 0], [2, -1, -1], [-5, -2, 0]], "nearest_image_Å": 12.3, "means_over_directions_in_r²SCAN": {"optical_permittivity": 6.64, "static_permittivity": 10.0, "mean_longitudinal_optical_phonon_meV": 121}, "masses_of_one_band_and_valley_in_HSE06": {"electron": {"density_of_states": 0.35, "harmonic_mean": 0.34}, "hole": {"density_of_states": 1.6, "harmonic_mean": 0.68}}}, "run_times": ["HSE06 relaxation and search for lower electronic states in our DFT code, 3 runs (160 atoms): 22 to 28 s each on one H100.", "HSE06 in our DFT code: both charges' relaxations, the points of both curves, and the searches for lower electronic states (160 atoms): 186 s on one H100.", "HSE06 relaxation of the perfect supercell, and band edges in the primitive cell, in our DFT code (160 atoms): 12 s on one H200.", "HSE06 electron–phonon couplings with the band edges in our DFT code (160 atoms): 112 s on one H100.", "DD-r²SCAN in our DFT code: both charges' relaxations, the points of both curves, and the searches for lower electronic states (160 atoms): 248 s on one H100.", "DD-r²SCAN relaxation of the perfect supercell, and band edges in the primitive cell, in our DFT code (160 atoms): 15 s on one H100.", "HISS in our DFT code: both charges' relaxations, the points of both curves, and the searches for lower electronic states (160 atoms): 241 s on one H100.", "HISS relaxation of the perfect supercell, and band edges in the primitive cell, in our DFT code (160 atoms): 33 s on one H200.", "r²SCAN in our DFT code: both charges' relaxations, the points of both curves, and the searches for lower electronic states (160 atoms): 899 s on 32 vCPUs (Intel Xeon 6975P-C).", "r²SCAN relaxation of the perfect supercell, and band edges in the primitive cell, in our DFT code (160 atoms): 17 s on 32 vCPUs (AMD EPYC)."]}